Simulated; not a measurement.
{"formula": "Rb2GdYSe4", "space_group": "P-3m1", "property": "relaxed structure and formation energy", "method": {"name": "r²SCAN+rVV10", "program": "dft"}, "notes": ["A learned potential took the relaxation's first steps, and DFT finished it. No distortion of lower symmetry was looked for, except any that an order of spins or orbitals brings, so the crystal may be unstable against one.", "The hull is built from a list of measured and predicted phases of these elements, in the same method. Most of those were relaxed by a learned potential and then loosely by DFT, which in a few left the potential's cell as it was.", "In our tests the cohesive energies of 22 transition metals missed by 0.4 eV per atom on average, and a compound carries its elements' errors in proportion.", "A label such as Se1 counts that element's sites, in the structure's order.", "Our list of phases has no other structure of this formula, so none was compared.", "Its gap is called direct or indirect in the zone of the magnetic cell, which is twice as large as the crystal's primitive cell and folds its bands.", "The gap in r²SCAN+rVV10 is typically 20 to 30% too narrow, by our tests.", "r²SCAN+rVV10 can choose the wrong magnetic order, or give one to a crystal that really has none."], "values": {"formation_energy_eV_per_atom": -2.023, "energy_above_hull_meV_per_atom": 2, "cohesive_energy_eV_per_atom": 4.66, "band_gap_eV": 2.32, "gap_is_direct": true, "least_direct_gap_eV": 2.32, "density_g_per_cm3": 5.0, "volume_Å3_per_atom": 30.43, "magnetic_order": "antiferromagnetic", "kind_of_order_is_decided_in_this_method": true, "net_moment_μB_per_formula_unit": 0.0, "dimensions_of_bonding": 3, "is_polar": false, "nearest_neighbours_Å": {"Y–Se": 2.89, "Gd–Se": 2.9, "Rb–Se": 3.41}, "neighbours": {"Rb": "6 Se at 3.41 Å [RbSe₆ trigonal prism]", "Gd": "6 Se at 2.90 Å [GdSe₆ octahedron, angles 87 to 93°]", "Y": "6 Se at 2.89 Å [YSe₆ octahedron, angles 86 to 94°]", "Se1": "3 Y at 2.89 Å and 3 Rb at 3.41 Å", "Se2": "3 Gd at 2.90 Å and 3 Rb at 3.41 Å"}, "lowest_mixture_of_other_formulas": [{"formula": "RbGdSe2", "space_group": "R-3m", "share_of_atoms": 0.5, "formation_energy_eV_per_atom": -2.008, "structure_is_from": "the Materials Project"}, {"formula": "RbYSe2", "space_group": "R-3m", "share_of_atoms": 0.5, "formation_energy_eV_per_atom": -2.043, "structure_is_by_analogy": true}], "energy_above_that_mixture_meV_per_atom": 2}, "structure": {"cell": {"a": 4.215, "c": 15.823}, "sites": [["Rb", "2d", "1/3", "2/3", 0.2509], ["Gd", "1a", 0, 0, 0], ["Y", "1b", 0, 0, 0.5], ["Se", "2d", "1/3", "2/3", 0.5983], ["Se", "2d", "1/3", "2/3", 0.8999]], "relaxed_in": "r²SCAN+rVV10", "before_relaxation": {"source": "a calculated one from the Open Quantum Materials Database", "space_group": "P-3m1", "cell": {"a": 4.249, "c": 15.988}, "sites": [["Rb", "2d", "1/3", "2/3", 0.2501], ["Gd", "1a", 0, 0, 0], ["Y", "1b", 0, 0, 0.5], ["Se", "2d", "1/3", "2/3", 0.5981], ["Se", "2d", "1/3", "2/3", 0.901]]}}, "notes_on_the_results": {"notes": ["Through its 6 Se, Gd shares edges with 6 Gd. Through its 6 Se, Y shares edges with 6 Y. That count leaves out Rb.", "The formation energy is relative to bcc Rb, ferromagnetic hcp Gd, hcp Y (ferromagnetic in r²SCAN+rVV10, unlike the real metal; the moments lower that metal by about 40 meV per Y atom) and trigonal Se."], "on_the_method": {"known_error": "On compounds with a large volume per atom in our tests, it missed measured formation enthalpies by 0.06 eV per atom and volumes by 1.7% on average. Its competing phases and elements may have used any of our builds. Put on one zero, their energies agreed within 0.13 meV per atom in nine of ten, but about one magnetic run in fifty ended in another state."}}, "run_times": {"relaxation_and_ground_state": ["The learned potential PET-OMat, first guess at the structure, which DFT may not use (8 atoms): 9 s on 4 vCPUs (AMD EPYC).", "r²SCAN+rVV10 single point, 5 runs (spin-polarised): from 13 s (8 atoms, 72 k-points, light settings) to 28 s (8 atoms, 225 k-points) on 4 vCPUs (Intel Xeon), summing to 99 s.", "r²SCAN+rVV10 single point, 5 runs (spin-polarised): from 7 s (16 atoms, 36 k-points, light settings) to 79 s (16 atoms, 144 k-points) on 16 vCPUs, summing to 2.9 min.", "r²SCAN+rVV10 relaxation (8 atoms, 72 k-points, spin-polarised, 5 steps): 10 s on 16 vCPUs (Intel Xeon).", "r²SCAN+rVV10 single point with band energies, 2 runs (16 atoms, 144 k-points, spin-polarised): 35 s (bands at 33 k-points) and 46 s (bands at 50 k-points) on 16 vCPUs.", "Together these used 78 vCPU-minutes."]}}